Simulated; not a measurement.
{"subject": "A step of wet etching: the Si–C bond of Si(OH)₂–CH₂ in the ring Si(OH)₂CH₂(SiH₂CH₂), attacked in water by HF₂⁻, with 3 further water molecules", "context": "The cluster is a free molecule that stands for one site of SiC or SiCO, with no lattice to hold it. The etchant is met in buffered and dilute HF. Clusters and etchants are crossed systematically, so this needn't be a workable etch, and one step's rate isn't a film's etch rate.", "cluster_smiles": "O[Si:1]1(O)C[SiH2][CH2:2]1", "etchant_smiles": "[F-:3].F", "numbered_atoms": "1 is the centre, 2 leaves it, and 3 or an atom like it attacks. Protons on N, O, S and halogens are free to move, so the names are of the starting forms.", "total_charge": -1, "method": {"search": "A learned potential (OrbMol-v2), with a correction for the solvent that we fitted to DFT, searched at random for the complexes, intermediates and saddles, with protons passing directly or by way of the other molecules. It kept only paths on which the named etchant breaks the named bond, though a water may bind the centre too, and which leave the cluster's other bonds whole. So an attack by another of the molecules, on another bond or on a capping group may be faster. Most of that search ran on a quicker network that we taught to copy the potential, which then refined the lowest. All structures are closed shells, so no path by way of radicals, or of the solid's own electrons and holes, was searched.", "structures_and_vibrations": "B3LYP-D4 in PySCF, in a C-PCM continuum of water with SMD's radii (but at least 2 Å for metals), then converged the lowest candidates, followed each saddle downhill to both its ends by relaxations in short steps, and gave the vibrations, by differences of its forces. Its basis is def2-SVP on H to F, and def2-TZVP on heavier atoms without the main groups' f functions, with diffuse functions on N, chalcogens and halogens. Every structure, vibration and energy here is from DFT or beyond. ", "energies": "Final energies are single points by PySCF, in the def2-TZVPD basis with density fitting, in SMD's continuum of water at 25 °C, with SMD18's radii for Br and I and at least 2 Å for each metal. Elements past Kr have def2's scalar-relativistic core potentials, and there is no other relativity, no spin–orbit coupling and no counterpoise correction. The second continuum is C-PCM, with 1.2 times the van der Waals radii (1.32 Å for H, and at least 2.4 Å for metals) and no surface tensions. The values in a vacuum are on the same structures. There most ions with two or more negative charges don't bind their last electrons, which only the basis holds in. CCSD(T) is a composite estimate of its basis limit in a vacuum, with ωB97M-V's solvation energy added: Hartree–Fock in quadruple zeta, MP2's correlation extrapolated from triple and quadruple zeta (both by PySCF), and Psi4's DLPNO-CCSD(T) less its local MP2 in triple zeta, with its normal cut-offs, but for a tight one on pairs and looser ones on triples. The bases are jun-cc-pV(n+d)Z for H, B to F and Al to Cl, cc-pwCVnZ for the d block, and aug-cc-pwCVnZ less its highest diffuse shell for the heavier p block, with core potentials from Cu on. The d block's outer cores and the heavier p block's d shells are correlated, and other cores are frozen. On 14 small reactions of ours, the local approximation was 0.014 eV (0.6% of their mean size) from canonical CCSD(T) on average, and at most 0.04 eV (3%), and bound every complex a little too weakly.", "charges_and_bond_orders": "Charges, Wiberg's bond orders (both in intrinsic atomic orbitals) and frontier levels are ωB97M-V's in SMD. Atoms are numbered by their lines in that point's own structure, and angles are in degrees.", "free_energies": "A free energy adds to each method's energy the zero-point and thermal terms of a rigid rotor and harmonic oscillator, with Grimme's free-rotor entropy for soft modes, at 1 mol/L. Each state is the lowest arrangement that was found for it, with no symmetry number or entropy of conformers, so values are for one bond. Changes of conformer and of hydrogen bonds, the moves of protons away from an intermediate's centre or within the reactants' and products' complexes, and a metal's uptake of water are all taken to be fast.", "barriers_and_rates": "The barrier is the largest rise in free energy along the path, from the separate reactants, their complex, or any intermediate that is reached before that rise's top. B3LYP-D4, with estimated thermal terms, judges which minima off the path are so reached. But where such a minimum seemed deep enough to raise the barrier, and its way in lay within about 30 kJ/mol of that top, ωB97M-V at 25 °C settles it for all methods. Every method's barrier is along the path that is lowest by ωB97M-V, which needn't be its own lowest. Rates are Eyring's, with no tunnelling or recrossing. The continuum is that of pure water at 25 °C at every temperature, which is a rough stand-in for a hot or concentrated bath, and its own entropy is counted in the energy. Bringing molecules together costs a gas's entropy here, so a barrier from the separate reactants probably grows too fast with temperature, by roughly 15 kJ/mol in 100 K, and these rates give no reliable activation energy."}, "known_errors": "These calculations missed their check against measurements, in every method. On 31 measured rates of molecules in water, ωB97M-V's barriers are 13 kJ/mol (17%) off on average, which is over a hundredfold in rate. It orders 49 of 53 clearly different pairs of molecules' rates rightly, but its differences are about as far off as the measured ones are large. Against 19 etch rates of Si, Ge and their compounds, each taken as one site's barrier, it's 27 kJ/mol (30%) off, and orders only 16 of 21 clear pairs rightly, so it doesn't predict selectivities. Its 22 activation energies are 30 kJ/mol (51%) too low on average. No molecule tested an oxidation, fluoride's attack on Si, or any bond of Si or Ge but Si–O, and nothing tested HfO₂, ZrO₂, a low-k film or any III–V compound but AlN. In our own tests, three new searches in place of the one, with an earlier and less thorough way of following them up, moved 102 barriers by 4 kJ/mol (6%) on average, 13 of them by over 10, and by at most 26. Converging and vibrating the structures again in a triple-zeta basis on every atom moved 21 smaller cases' barriers by 1.2 kJ/mol (1.4%) on average, and by at most 4. The forces leave out the grid's response. Adding it, on a finer grid, moved 34 structures' free energies by 0.3 kJ/mol on average (0.4% of a typical barrier), and by at most 3.", "separate_reactants": {"about": "The zero of every level is the cluster alone at 1 mol/L, and the etchant together with its waters at 1 mol/L, each in the continuum. The etchant's waters are arranged as in a further search, for forms with fewer hydrogen bonds, whose softer vibrations lower the free energy. ", "cluster": {"centre": "Si2", "centre's_charge": 1.72, "centre's_neighbours": [{"atoms": "Si2–C6", "group": "CH₂(Si), which leaves", "length_ang": 1.874, "bond_order": 0.78, "charge": -1.14}, {"atoms": "Si2–O1", "group": "OH", "length_ang": 1.655, "bond_order": 0.76, "charge": -0.9, "hydrogen_bonds_accepted": 0, "angle_from_the_leaving_atom": 110}, {"atoms": "Si2–O3", "group": "OH", "length_ang": 1.656, "bond_order": 0.76, "charge": -0.91, "hydrogen_bonds_accepted": 0, "angle_from_the_leaving_atom": 115}, {"atoms": "Si2–C4", "group": "CH₂(Si)", "length_ang": 1.874, "bond_order": 0.78, "charge": -1.14, "angle_from_the_leaving_atom": 94}], "highest_filled_eV": -10.122, "lowest_empty_eV": 0.829}, "etchant_with_its_waters": {"molecules": "HF₂⁻ + 3 H₂O", "highest_filled_eV": -11.33, "imaginary_modes_counted_as_real_per_cm": ["52i"]}}, "mechanism": "associative: the centre takes a new group, and the bond breaks afterwards", "lowest_path_found": [{"point": "the reactants' complex", "molecules": "Si₂C₂H₈O₂ + HF₂⁻ + 3 H₂O", "free_energy_at_25_C_kJ_per_mol": {"ωB97M-V": 26.1, "PBE0-D3(BJ)": 17.9, "r²SCAN-D4": 15.2, "LC-ωPBE-D3(BJ)": 28.2, "ωB97M-V in C-PCM": 19.2}, "energy_without_thermal_terms_by_ωB97M-V_kJ_per_mol": -47.2, "centre": "Si2", "centre's_charge": 1.7, "centre's_neighbours": [{"atoms": "Si2–C6", "group": "CH₂(Si), which leaves", "length_ang": 1.891, "bond_order": 0.74, "charge": -1.15}, {"atoms": "Si2–O1", "group": "OH", "length_ang": 1.648, "bond_order": 0.78, "charge": -0.93, "hydrogen_bonds_accepted": 0, "angle_from_the_leaving_atom": 114}, {"atoms": "Si2–O3", "group": "OH", "length_ang": 1.645, "bond_order": 0.79, "charge": -0.94, "hydrogen_bonds_accepted": 0, "angle_from_the_leaving_atom": 114}, {"atoms": "Si2–C4", "group": "CH₂(Si)", "length_ang": 1.877, "bond_order": 0.79, "charge": -1.12, "angle_from_the_leaving_atom": 93}]}, {"point": "saddle 1", "what": "Between the two ends of its descents, Si2–F7 forms.", "unstable_mode_per_cm": "145i", "that_mode_mostly_changes": ["Si2–F7"], "free_energy_at_25_C_kJ_per_mol": {"ωB97M-V": 66.8, "PBE0-D3(BJ)": 68.0, "r²SCAN-D4": 56.9, "LC-ωPBE-D3(BJ)": 74.3, "ωB97M-V in C-PCM": 66.1}, "energy_without_thermal_terms_by_ωB97M-V_kJ_per_mol": -14.1, "centre": "Si2", "centre's_charge": 1.69, "centre's_neighbours": [{"atoms": "Si2–C6", "group": "CH₂(Si), which leaves", "length_ang": 1.89, "bond_order": 0.76, "charge": -1.11}, {"atoms": "Si2–O1", "group": "OH", "length_ang": 1.667, "bond_order": 0.75, "charge": -0.91, "hydrogen_bonds_accepted": 0, "angle_from_the_leaving_atom": 122}, {"atoms": "Si2–O3", "group": "OH", "length_ang": 1.689, "bond_order": 0.68, "charge": -0.86, "hydrogen_bonds_accepted": 1, "angle_from_the_leaving_atom": 115}, {"atoms": "Si2–C4", "group": "CH₂(Si)", "length_ang": 1.926, "bond_order": 0.72, "charge": -1.12, "angle_from_the_leaving_atom": 90}, {"atoms": "Si2–F7", "group": "F", "length_ang": 2.231, "bond_order": 0.2, "charge": -0.66, "hydrogen_bonds_accepted": 2, "angle_from_the_leaving_atom": 86}]}, {"point": "intermediate 1", "what": "an adduct", "molecules": "Si₂C₂H₈O₂F⁻ + HF + 3 H₂O", "free_energy_at_25_C_kJ_per_mol": {"ωB97M-V": 61.4, "PBE0-D3(BJ)": 65.6, "r²SCAN-D4": 53.9, "LC-ωPBE-D3(BJ)": 69.8, "ωB97M-V in C-PCM": 52.0}, "energy_without_thermal_terms_by_ωB97M-V_kJ_per_mol": -23.2, "centre": "Si2", "centre's_charge": 1.69, "centre's_neighbours": [{"atoms": "Si2–C6", "group": "CH₂(Si), which leaves", "length_ang": 1.901, "bond_order": 0.75, "charge": -1.1}, {"atoms": "Si2–O1", "group": "OH", "length_ang": 1.702, "bond_order": 0.7, "charge": -0.86, "hydrogen_bonds_accepted": 1, "angle_from_the_leaving_atom": 135}, {"atoms": "Si2–O3", "group": "OH", "length_ang": 1.835, "bond_order": 0.47, "charge": -0.81, "hydrogen_bonds_accepted": 2, "angle_from_the_leaving_atom": 91}, {"atoms": "Si2–C4", "group": "CH₂(Si)", "length_ang": 1.901, "bond_order": 0.74, "charge": -1.11, "angle_from_the_leaving_atom": 95}, {"atoms": "Si2–F7", "group": "F", "length_ang": 1.781, "bond_order": 0.43, "charge": -0.68, "hydrogen_bonds_accepted": 0, "angle_from_the_leaving_atom": 90}]}, {"point": "saddle 2", "what": "Between the two ends of its descents, Si2–C6 breaks, H20 moves from F8 to O10 and H24 moves from O10 to C6.", "unstable_mode_per_cm": "202i", "that_mode_mostly_changes": ["Si2–C6"], "free_energy_at_25_C_kJ_per_mol": {"ωB97M-V": 85.6, "PBE0-D3(BJ)": 86.7, "r²SCAN-D4": 75.6, "LC-ωPBE-D3(BJ)": 99.9, "ωB97M-V in C-PCM": 80.6}, "energy_without_thermal_terms_by_ωB97M-V_kJ_per_mol": 2.9, "centre": "Si2", "centre's_charge": 1.8, "centre's_neighbours": [{"atoms": "Si2–C6", "group": "CH₂(Si), which leaves", "length_ang": 2.619, "bond_order": 0.24, "charge": -1.23}, {"atoms": "Si2–O1", "group": "OH", "length_ang": 1.67, "bond_order": 0.71, "charge": -0.88, "hydrogen_bonds_accepted": 1, "angle_from_the_leaving_atom": 84}, {"atoms": "Si2–O3", "group": "OH", "length_ang": 1.673, "bond_order": 0.7, "charge": -0.87, "hydrogen_bonds_accepted": 1, "angle_from_the_leaving_atom": 87}, {"atoms": "Si2–C4", "group": "CH₂(Si)", "length_ang": 1.856, "bond_order": 0.79, "charge": -1.13, "angle_from_the_leaving_atom": 77}, {"atoms": "Si2–F7", "group": "F", "length_ang": 1.664, "bond_order": 0.55, "charge": -0.62, "hydrogen_bonds_accepted": 0, "angle_from_the_leaving_atom": 178}], "other_changing_bonds": [{"atoms": "F8–H20", "length_ang": 1.017, "bond_order": 0.55}, {"atoms": "O10–H20", "length_ang": 1.405, "bond_order": 0.27}]}, {"point": "the products' complex", "molecules": "Si₂C₂H₉O₂F + F⁻ + 3 H₂O", "free_energy_at_25_C_kJ_per_mol": {"ωB97M-V": -149.6, "PBE0-D3(BJ)": -143.2, "r²SCAN-D4": -160.9, "LC-ωPBE-D3(BJ)": -142.1, "ωB97M-V in C-PCM": -153.4}, "energy_without_thermal_terms_by_ωB97M-V_kJ_per_mol": -234.7, "centre": "Si2", "centre's_charge": 1.88, "centre's_neighbours": [{"atoms": "Si2–C6", "group": "CH₃(Si), which leaves", "length_ang": 3.619, "bond_order": 0, "charge": -0.89}, {"atoms": "Si2–O1", "group": "OH", "length_ang": 1.623, "bond_order": 0.81, "charge": -0.96, "hydrogen_bonds_accepted": 0}, {"atoms": "Si2–O3", "group": "OH", "length_ang": 1.629, "bond_order": 0.79, "charge": -0.95, "hydrogen_bonds_accepted": 0}, {"atoms": "Si2–C4", "group": "CH₂(Si)", "length_ang": 1.841, "bond_order": 0.79, "charge": -1.15}, {"atoms": "Si2–F8", "group": "F", "length_ang": 1.636, "bond_order": 0.59, "charge": -0.6, "hydrogen_bonds_accepted": 0}]}], "barrier": {"at_25_C_kJ_per_mol": {"ωB97M-V": 85.6, "PBE0-D3(BJ)": 86.7, "r²SCAN-D4": 75.6, "LC-ωPBE-D3(BJ)": 99.9, "ωB97M-V in C-PCM": 80.6}, "range_over_the_methods_kJ_per_mol": 24.3, "that_range_as_percent_of_ωB97M-V's_barrier": 28, "by_ωB97M-V_it_runs": "from the separate reactants to saddle 2", "its_parts_by_ωB97M-V_kJ_per_mol": {"energy_in_a_vacuum": -70.4, "the_continuum": 73.4, "zero_point_energy": 16.4, "thermal_enthalpy": -8.2, "minus_T_times_entropy": 74.4}, "the_same_rise_by_the_structures'_B3LYP-D4_kJ_per_mol": 105.0}, "rates": [{"celsius": 25, "barrier_by_ωB97M-V_kJ_per_mol": 85.6, "log10_of_the_rate_per_second_with_1_mol_per_L_of_etchant": {"ωB97M-V": -2.2, "PBE0-D3(BJ)": -2.4, "r²SCAN-D4": -0.4, "LC-ωPBE-D3(BJ)": -4.7, "ωB97M-V in C-PCM": -1.3}, "log10_of_the_dilute_rate_constant_from_the_separate_reactants_by_ωB97M-V_L_per_mol_s": -2.2}, {"celsius": 80, "barrier_by_ωB97M-V_kJ_per_mol": 98.6, "log10_of_the_rate_per_second_with_1_mol_per_L_of_etchant": {"ωB97M-V": -1.7, "PBE0-D3(BJ)": -1.9, "r²SCAN-D4": -0.2, "LC-ωPBE-D3(BJ)": -3.8, "ωB97M-V in C-PCM": -1.0}}], "net_reaction": {"about": "That bond's reaction with the neutral reagent, between separate molecules in the continuum with no explicit water, each at 1 mol/L but for water, which is pure. Against eight measured equilibria, ωB97M-V's net reactions are 28 kJ/mol (109%) too favourable for the four in which HF replaces a borate's OH, and 6 (47%) off on average for the rest. Against the NBS tables (Wagman et al., J. Phys. Chem. Ref. Data 11, Suppl. 2, 1982), ωB97M-V in SMD hydrates a lone HF 14 kJ/mol (43%) too weakly, and a water 4 kJ/mol (16%) too strongly, which by itself makes the side with HF too high.", "smiles": "F + O[Si]1(O)C[SiH2]C1 >> C[SiH2]C[Si](O)(O)F", "free_energy_at_25_C_kJ_per_mol": {"ωB97M-V": -191.6, "PBE0-D3(BJ)": -182.4, "r²SCAN-D4": -196.8, "LC-ωPBE-D3(BJ)": -188.6, "CCSD(T)": -191.0, "ωB97M-V in C-PCM": -191.4}, "energy_without_thermal_terms_by_ωB97M-V_kJ_per_mol": -231.7}, "starts_in_the_search": 7990, "series": ["Si(OH)₂ in a ring of CH₂ and SiH₂, in which what changes is the ring's size", "Si(OH)₂–CH₂ in the ring Si(OH)₂CH₂(SiH₂CH₂) with each etchant"], "structures_ang": {"the separate cluster": ["O -1.714 1.531 0.023", "Si -0.494 0.537 -0.489", "O -0.257 0.656 -2.123", "C -0.641 -1.275 -0.031", "Si 0.983 -1.063 0.940", "C 1.034 0.803 0.562", "H -2.599 1.409 -0.355", "H 0.000 1.516 -2.490", "H -1.506 -1.510 0.609", "H -0.609 -1.992 -0.866", "H 0.877 -1.388 2.385", "H 2.122 -1.815 0.354", "H 0.872 1.437 1.448", "H 1.932 1.156 0.031"], "the reactants' complex": ["O -0.298 -0.991 -1.441", "Si -0.280 -1.390 0.158", "O -1.488 -0.673 1.012", "C -0.316 -3.254 0.373", "Si 1.400 -3.110 1.178", "C 1.426 -1.223 0.958", "F -2.801 3.192 -0.412", "F -1.756 2.944 -2.428", "O -1.269 1.964 1.441", "O 1.305 2.242 0.424", "O 0.419 1.547 -2.086", "H -0.027 -0.073 -1.703", "H -1.429 0.312 1.178", "H -1.105 -3.632 1.042", "H -0.335 -3.832 -0.564", "H 1.437 -3.552 2.596", "H 2.473 -3.818 0.431", "H 1.451 -0.655 1.901", "H 2.224 -0.854 0.295", "H -2.298 3.075 -1.401", "H 1.069 2.005 -0.506", "H -1.839 2.429 0.786", "H 1.779 1.466 0.759", "H -0.346 2.127 1.133", "H -0.393 2.094 -2.267", "H 0.998 1.660 -2.855"], "saddle 1": ["O -0.186 -1.067 2.414", "Si -0.722 -0.191 1.101", "O -0.746 -0.988 -0.387", "C -2.598 0.015 1.486", "Si -2.429 1.830 1.012", "C -0.545 1.687 0.993", "F 1.471 -0.281 0.703", "F 1.943 -2.284 -3.011", "O 0.673 -0.309 -2.569", "O 2.384 1.232 -1.165", "O 2.465 -2.563 -0.219", "H 0.780 -1.166 2.388", "H -1.619 -1.342 -0.616", "H -3.317 -0.592 0.914", "H -2.818 -0.106 2.560", "H -2.988 2.819 1.975", "H -2.990 2.143 -0.332", "H 0.004 2.085 0.128", "H -0.086 2.093 1.912", "H 1.384 -1.414 -2.842", "H 0.101 -0.551 -1.790", "H 1.315 0.348 -2.186", "H 2.071 2.138 -1.024", "H 2.054 0.713 -0.374", "H 2.323 -2.536 -1.183", "H 2.078 -1.714 0.113"], "intermediate 1": ["O 0.429 -0.858 -1.681", "Si -0.048 0.614 -0.973", "O -0.254 -0.318 0.594", "C -1.760 1.437 -0.900", "Si -0.844 2.913 -0.124", "C 0.840 2.028 -0.065", "F 0.294 1.385 -2.541", "F -1.064 0.594 2.648", "O 2.088 -1.323 1.621", "O -1.286 -2.928 0.409", "O 1.346 -3.124 -0.451", "H 0.652 -0.753 -2.617", "H -0.717 -1.181 0.500", "H -2.494 0.969 -0.227", "H -2.236 1.674 -1.862", "H -1.364 3.338 1.203", "H -0.833 4.109 -1.011", "H 1.191 1.811 0.954", "H 1.628 2.552 -0.625", "H -0.714 0.219 1.741", "H 2.824 -0.756 1.346", "H 1.278 -0.878 1.266", "H -0.367 -3.193 0.164", "H -1.427 -3.293 1.295", "H 1.066 -2.341 -0.986", "H 1.772 -2.697 0.323"], "saddle 2": ["O 0.493 -0.618 -1.730", "Si -0.795 -0.845 -0.691", "O -1.288 0.434 0.267", "C -1.185 -2.562 -0.106", "Si -0.186 -2.561 1.489", "C 1.074 -1.300 1.086", "F -1.946 -0.556 -1.858", "F 0.704 2.903 2.149", "O -1.448 2.923 -0.936", "O 1.858 1.487 0.559", "O 1.013 2.170 -1.986", "H 1.334 -0.776 -1.271", "H -0.722 0.550 1.046", "H -2.267 -2.751 -0.029", "H -0.762 -3.280 -0.832", "H 0.218 -3.957 1.872", "H -1.068 -2.094 2.603", "H 1.917 -1.740 0.519", "H 1.495 -0.809 1.983", "H 1.177 2.305 1.475", "H -2.196 2.939 -1.551", "H -1.503 2.045 -0.489", "H 1.612 1.775 -0.357", "H 1.510 0.551 0.653", "H 0.820 1.223 -2.143", "H 0.139 2.542 -1.721"], "the products' complex": ["O -0.178 1.989 -0.378", "Si 0.540 1.275 -1.646", "O 1.707 0.217 -1.229", "C -0.696 0.479 -2.755", "Si -1.969 -0.610 -1.897", "C -1.197 -1.728 -0.612", "F 0.889 2.127 1.889", "F 1.283 2.454 -2.503", "O 1.030 -1.788 2.426", "O -0.612 0.326 3.010", "O 2.595 0.237 1.271", "H 0.269 2.075 0.529", "H -0.746 -1.131 0.196", "H -0.146 -0.136 -3.489", "H -1.233 1.256 -3.327", "H -2.676 -1.430 -2.921", "H -2.995 0.257 -1.254", "H -0.405 -2.351 -1.060", "H -1.952 -2.395 -0.166", "H 2.082 0.213 -0.298", "H 0.375 -1.087 2.676", "H 0.602 -2.277 1.706", "H -0.695 0.523 3.955", "H -0.058 1.066 2.632", "H 2.025 0.992 1.578", "H 2.161 -0.553 1.667"]}, "run_times": ["search by a learned potential (OrbMol-v2) plus a model of solvation (26 atoms): 695 s on 32 vCPUs (AMD EPYC).", "convergence of saddles, with the descents to their ends, by B3LYP-D4 in C-PCM water, in PySCF, 2 runs (26 atoms): 539 to 583 s each on 8 vCPUs (AMD EPYC, Intel Xeon).", "relaxation of the lowest candidates by B3LYP-D4 in C-PCM water, in PySCF, 3 runs (26 atoms): 390 to 643 s each on 8 vCPUs (AMD EPYC).", "vibrations by B3LYP-D4 in C-PCM water, in PySCF, 6 runs (16 to 26 atoms): 180 to 871 s each on 16 vCPUs (AMD EPYC, Intel Xeon).", "search by a learned potential (OrbMol-v2) plus a model of solvation, 3 runs (12 to 16 atoms): 62 to 333 s each on 16 vCPUs (AMD EPYC).", "relaxation of the lowest candidates by B3LYP-D4 in C-PCM water, in PySCF, 4 runs (2 to 16 atoms): 12 to 215 s each on 4 vCPUs (AMD EPYC, Intel Xeon).", "vibrations by B3LYP-D4 in C-PCM water, in PySCF, 3 runs (2 to 14 atoms): 7 to 209 s each on 4 vCPUs (AMD EPYC).", "search by a learned potential (OrbMol-v2) plus a model of solvation (2 atoms): 11 s on 4 vCPUs (AMD EPYC).", "def2-TZVPD single points in PySCF, in four functionals in SMD water, and in ωB97M-V also in C-PCM and a vacuum, 9 runs (2 to 26 atoms): 11 to 899 s each on 4 vCPUs (AMD EPYC, Intel Xeon)."]}